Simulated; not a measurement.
{"formula": "Nb5Pd4Au", "space_group": "P4/mmm", "property": "optical response and colour of a metal", "method": {"name": "r²SCAN", "program": "dft", "known_error": "In our tests on 21 metals, its reflectance near 633 nm missed the measured one by 4 percentage points in the median, but by 19 to 28 in copper, TiN and AuAl₂, and in an earlier test by 38 in VN."}, "notes": ["The spectrum is that of independent particles, without local fields or spin–orbit coupling. The free electrons' damping isn't calculated, but taken as 0.1 eV. The transitions between bands are smeared by 0.1 eV, and their lifetimes, which would smooth peaks and dips, are left out.", "A reflectance is a flat surface's at normal incidence, and the colour is that of its mirror reflection in daylight. They and ε are means over polarisations. The film is free-standing and has that mean ε, and the sunlight is AM1.5G. The sphere is far smaller than the wavelength, and a value for a range is a mean over photon energy. The dip is the lowest clear local minimum from 390 to 750 nm, and its place is only rough.", "The lowest plasmon is taken as the first energy at which ε₁ rises through zero with an ε₂ under 2, or under 5 if that zero is sharp. The strongest peak of energy loss can lie far higher. Over 8 eV ε₁ often grazes zero, so the plasmon can be many eV wide, and another zero could have counted. Its energy hasn't been tested against measurement."], "structure": {"cell": {"a": 2.805, "c": 20.752}, "sites": [["Nb", "1a", 0, 0, 0], ["Nb", "2g", 0, 0, 0.1978], ["Nb", "2g", 0, 0, 0.395], ["Pd", "2h", 0.5, 0.5, 0.099], ["Pd", "2h", 0.5, 0.5, 0.2969], ["Au", "1d", 0.5, 0.5, 0.5]], "relaxed_in": "r²SCAN", "starting_structure": "a calculated one from the Alexandria database"}, "values": {"unscreened_plasma_energy_of_free_electrons_eV": 5.89, "least_unscreened_plasma_energy_over_polarisations_eV": 5.12, "polarisation_of_plasmon_and_onset": "across c", "lowest_plasmon_eV": 12.14, "interband_onset_eV": null, "reflectance_percent": {"450 nm": 49, "550 nm": 62, "633 nm": 69, "650 nm": 70}, "permittivity_at_633_nm": {"ε1": -15, "ε2": 21}, "dip_in_reflectance": {"wavelength_nm": 440, "reflectance_percent": 49}, "interband_ε2": {"0.5 eV": 72, "0.75 eV": 57, "1 eV": 48, "1.25 eV": 44, "1.5 eV": 36, "2 eV": 20, "3 eV": 15, "5 eV": 10}, "plasmonic_quality_−ε1/ε2_at_633_nm": 0.72, "colour_CIELAB": {"L*": 83, "a*": 2, "b*": 12, "C*": 12}, "sunlight_absorbed_by_an_opaque_piece_percent": 32, "daylight_through_a_10_nm_film_percent": 25, "width_of_hyperbolic_range_eV": 0.0, "absorption_of_a_small_sphere_in_water_um2_per_um3": {"400 to 700 nm": 16, "700 to 1350 nm": 3.5}, "mean_interband_ε2_from_800_to_2500_nm": 50}, "ground_state": {"method": "r²SCAN", "program": "dft", "energy_above_hull_meV_per_atom": 49, "magnetic_order": "none"}, "notes_on_the_results": {"notes": ["The free electrons' plasma energy is 5.89 eV (6.2 across c and 5.1 along c). The plasmon is given for light polarised across c, where the crystal conducts best. With the transitions between bands, the lowest plasmon lies at 12.14 eV, where that polarisation's ε₁ rises through zero and ε₂, with the free electrons' part, is 1.7.", "For light polarised across c, the ε₂ of the transitions between bands is already over 1 at 0.3 eV, the lowest energy that is looked at, so no onset is given. A clear window, in which it stays under 1 just above the plasmon, is looked for only where the plasmon lies under 5 eV.", "At 633 nm, by axis, ε is −20 + 25i across c and −6.5 + 14i along c. Depending on the polarisation, it reflects 74% across c and 59% along c, a contrast of 15 points.", "The absorption of a small sphere of it in water has no strong, clear peak between 0.5 and 5 eV, but rises to 49 μm² per μm³ by 5 eV. The sphere's plasmon needs ε₁ near −3.5 and a small ε₂.", "From 2.51 eV to 4.60 eV, ε₁ is negative for one polarisation and positive for another. But to count as hyperbolic it has to be larger in size than ε₂ in both, and no such range is 0.05 eV wide. Within that stretch it comes nearest at 3.56 eV, where ε is −4.7 + 15i across c and 4.3 + 11i along c."]}, "run_times": {"this_property": ["r²SCAN single point with independent-particle optics (10 atoms, 484 k-points, 242-point k-mesh for the optics, 176 bands, k·p interpolation between the k-points): 3.0 min on 4 vCPUs (AMD EPYC)."]}}